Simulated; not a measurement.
{"formula": "NiCu3", "space_group": "R-3m", "property": "relaxed structure and formation energy", "method": {"name": "r²SCAN", "program": "dft", "known_error": "On magnetic metals in our tests, it missed measured formation enthalpies by 0.08 eV per atom and volumes by 2% on average. Its competing phases and elements may have used one too. Put on one zero, their energies agreed within 0.13 meV per atom in nine of ten, but about one magnetic run in fifty ended in another state."}, "notes": ["A learned potential took the relaxation's first steps, and DFT finished it. No distortion of lower symmetry was looked for, except any that an order of spins or orbitals brings, so the crystal may be unstable against one.", "The hull is built from a list of measured and predicted phases of these elements, in the same method. Most of those were relaxed by a learned potential and then loosely by DFT, which in a few left the potential's cell as it was.", "In our tests the cohesive energies of 22 transition metals missed by 0.4 eV per atom on average, and a compound carries its elements' errors in proportion.", "The states at the Fermi level are averaged over about 0.1 eV.", "A label such as Cu1 counts that element's sites, in the structure's order.", "The formation energy is relative to ferromagnetic fcc Ni and fcc Cu."], "caution": "Some of these results are doubtful; see the notes after them.", "structure": {"cell": {"a": 2.503, "c": 24.64}, "sites": [["Ni", "3a", 0, 0, 0], ["Cu", "3b", 0, 0, 0.5], ["Cu", "6c", 0, 0, 0.251]], "relaxed_in": "r²SCAN", "before_relaxation": {"source": "a calculated one from the Alexandria database", "space_group": "R-3m", "cell": {"a": 2.536, "c": 24.998}, "sites": [["Ni", "3a", 0, 0, 0], ["Cu", "3b", 0, 0, 0.5], ["Cu", "6c", 0, 0, 0.2512]]}}, "values": {"formation_energy_eV_per_atom": 0.016, "energy_above_hull_meV_per_atom": 16, "cohesive_energy_eV_per_atom": 4.07, "band_gap_eV": 0.0, "states_at_fermi_level_per_eV_per_atom": 0.43, "unenhanced_sommerfeld_coefficient_mJ_per_K2_per_mol_of_atoms": 1.01, "density_g_per_cm3": 9.29, "volume_Å3_per_atom": 11.14, "magnetic_order": "ferromagnetic", "kind_of_order_is_decided_in_this_method": false, "net_moment_μB_per_formula_unit": 0.36, "dimensions_of_bonding": 3, "is_polar": false, "nearest_neighbours_Å": {"Ni–Cu": 2.49, "Cu–Cu": 2.5}, "neighbours": {"Ni": "6 Cu at 2.49 Å and 6 Ni at 2.50 Å [cuboctahedron]", "Cu1": "12 Cu (6 at 2.50 and 6 at 2.53 Å) [cuboctahedron]", "Cu2": "3 Ni at 2.49 Å and 9 Cu (6 at 2.50 and 3 at 2.53 Å) [cuboctahedron]"}, "lowest_mixture_of_other_formulas": [{"formula": "Cu", "share_of_atoms": 0.75}, {"formula": "Ni", "share_of_atoms": 0.25}], "energy_above_that_mixture_meV_per_atom": 16}, "measured": ["Measured on Cu0.75Ni0.25 (alloy, Fm-3m): band gap 0 eV (metallic, no gap)."], "notes_on_the_results": {"notes": ["Another structure of this formula, one built by analogy with a form of PdCu₃, in space group P4/mmm, lies 9 meV per atom above the crystal.", "The magnetic order is undecided, since the lowest states are too close to rank with confidence. DFT often gives a metal weak moments that the real one lacks, so this one's may not be real."]}, "run_times": {"relaxation_and_ground_state": ["The learned potential PET-OMat, first guess at the structure, which DFT may not use (4 atoms): 9 s on 4 vCPUs (AMD EPYC).", "r²SCAN single point, 6 runs: from 6 s (4 atoms, 256 k-points, spin-polarised) to 15 s (8 atoms, 512 k-points, spin-polarised, light settings) on 4 vCPUs (AMD EPYC), summing to 60 s.", "r²SCAN single point (8 atoms, 2,700 k-points, spin-polarised): 24 s on 16 vCPUs (AMD EPYC).", "r²SCAN relaxation (4 atoms, 1,024 k-points, spin-polarised, 6 steps): 17 s on 4 vCPUs (AMD EPYC).", "r²SCAN relaxation, 3 runs (spin-polarised): from 20 s (8 atoms, 2,700 k-points, 4 steps) to 23 s (4 atoms, 5,400 k-points, 6 steps) on 16 vCPUs (AMD EPYC), summing to 64 s.", "r²SCAN single point, 5 runs (spin-polarised, light settings): from 28 s (8 atoms, 512 k-points) to 71 s (16 atoms, 400 k-points) on 16 vCPUs (AMD EPYC), summing to 3.8 min.", "r²SCAN single point with band energies (4 atoms, 5,400 k-points, bands at 525 k-points, spin-polarised): 16 s on 16 vCPUs (AMD EPYC).", "Together these used 94 vCPU-minutes."]}}